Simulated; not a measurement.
{"formula": "C28H22N2Nd2O18", "space_group": "P-1", "property": "orbital make-up of the electronic states", "method": {"name": "r²SCAN+rVV10, with Löwdin's projections of the states", "program": "our DFT code", "known_error": "In our tests on 61 crystals, our DFT code and VASP agreed within 0.05 eV on a centre and 1 point on a share nine times in ten, but another choice of orbitals often changes a share by 10 to 60% of itself, and typically moves a centre by 0.1 eV, or by 0.3 for an early metal's d and 0.7 for a metal's p."}, "notes": ["Our DFT code projects the states on free atoms' orbitals, made orthogonal by Löwdin's method, and our own script averages over energy, so counts and shares are approximate.", "A shell's centre is the mean energy of the middle 80% of its filled states, over all its element's atoms, and its marks are the means around their 10% and 90% points. Its count includes its share of the bonds, so a formally empty shell has one too.", "Energies are from the valence-band top, and states are counted down to −12 eV. A shell may have gaps between its marks, so its centre is a mean and needn't be a level. Weight in a distant band can pull a mark far out, and the centre too.", "The shares of the highest filled and the lowest empty state are means over any states that are degenerate with them. Those within 0.3 eV can differ, since a flatter band nearby can outweigh that state.", "The rest of the states lies in shells that aren't named, such as most elements' outer s, or in no orbital, as between the atoms. Most metals' empty p shells aren't projected on, so their neighbours' counts and shares take in part of that weight.", "The d shell of Nd is wide enough to take in part of the neighbours' states, so its weight in the filled states can be too high.", "The remaining notes are on the crystal's structure and ground state.", "Nd is calculated as trivalent, with its 4f electrons held in the core, so their moment and levels are left out. Its PAW file is pslibrary's, regenerated with an added f projector that was set by agreement with VASP.", "The gap in r²SCAN+rVV10 is usually too narrow, but the 4f levels that are left out, above all Pr's and Tb's, can really lie inside a wide gap, and make the real one narrower still."], "caution": "Some of these results are doubtful; see the notes after them.", "structure": {"cell": {"a": 7.275, "b": 8.508, "c": 11.87, "alpha": 74.52, "beta": 86.93, "gamma": 85.4}, "sites": [["N", "2i", 0.0076, 0.2061, 0.0661], ["H", "2i", 0.0603, 0.0996, 0.3552], ["H", "2i", 0.093, 0.115, 0.5637], ["H", "2i", 0.102, 0.3754, 0.8502], ["H", "2i", 0.0964, 0.304, 0.5309], ["H", "2i", 0.1408, 0.7278, 0.7961], ["H", "2i", 0.1794, 0.1323, 0.9392], ["H", "2i", 0.2118, 0.1591, 0.7177], ["H", "2i", 0.3636, 0.7549, 0.9123], ["H", "2i", 0.3903, 0.956, 0.0818], ["H", "2i", 0.4176, 0.1316, 0.7445], ["H", "2i", 0.4291, 0.3817, 0.9278], ["Nd", "2i", 0.2989, 0.689, 0.4964], ["C", "2i", 0.024, 0.8024, 0.8182], ["C", "2i", 0.0453, 0.6279, 0.1313], ["C", "2i", 0.0753, 0.4825, 0.3399], ["C", "2i", 0.0882, 0.1009, 0.2646], ["C", "2i", 0.1166, 0.703, 0.0211], ["C", "2i", 0.1586, 0.1215, 0.032], ["C", "2i", 0.1624, 0.5584, 0.2229], ["C", "2i", 0.2382, 0.9999, 0.2339], ["C", "2i", 0.2744, 0.0241, 0.1116], ["C", "2i", 0.3066, 0.6973, -0.0015], ["C", "2i", 0.3542, 0.5581, 0.2031], ["C", "2i", 0.4073, 0.0432, 0.515], ["C", "2i", 0.423, 0.6224, 0.0895], ["C", "2i", 0.4888, 0.4815, 0.2977], ["O", "2i", 0.0217, 0.2133, 0.574], ["O", "2i", 0.0808, 0.5707, 0.6575], ["O", "2i", 0.1648, 0.4756, 0.4299], ["O", "2i", 0.2668, 0.9602, 0.5361], ["O", "2i", 0.2948, 0.1193, 0.7817], ["O", "2i", 0.3342, 0.8939, 0.3081], ["O", "2i", 0.4077, 0.1889, 0.5164], ["O", "2i", 0.4277, 0.6515, 0.7039], ["O", "2i", 0.4823, 0.4449, 0.6244]], "relaxed_in": "r²SCAN+rVV10", "starting_structure": "a measured one from the Crystallography Open Database"}, "values": {"filled_shells": {"N 2p": {"electrons_per_atom": 3.3, "centre_eV": -6.87, "lower_mark_eV": -11.6, "upper_mark_eV": -1.8}, "H 1s": {"electrons_per_atom": 0.6, "centre_eV": -6.22, "lower_mark_eV": -9.8, "upper_mark_eV": -3.7}, "Nd 5d": {"electrons_per_atom": 1.1, "centre_eV": -4.17, "lower_mark_eV": -7.6, "upper_mark_eV": -1.2}, "C 2p": {"electrons_per_atom": 2.6, "centre_eV": -5.25, "lower_mark_eV": -10.1, "upper_mark_eV": -1.2}, "O 2p": {"electrons_per_atom": 4.7, "centre_eV": -3.43, "lower_mark_eV": -7.2, "upper_mark_eV": -0.9}}, "shares_within_0.3_eV_of_the_valence_band_top_percent": {"C 2p": 53, "O 2p": 32, "N 2p": 14, "Nd 5d": 1, "the rest": 1}, "shares_within_0.3_eV_of_the_conduction_band_bottom_percent": {"C 2p": 78, "O 2p": 13, "N 2p": 3, "Nd 5d": 2, "H 1s": 1, "the rest": 4}, "shares_of_the_highest_filled_state_percent": {"C 2p": 55, "O 2p": 29, "N 2p": 14, "the rest": 1}, "shares_of_the_lowest_empty_state_percent": {"C 2p": 78, "O 2p": 13, "Nd 5d": 2, "N 2p": 2, "H 1s": 1, "the rest": 4}}, "ground_state": {"method": "r²SCAN+rVV10", "program": "our DFT code", "energy_above_hull_meV_per_atom": 172, "magnetic_order_without_4f_moments": "none"}, "notes_on_the_results": {"notes": ["What a shell has below the lowest energy that is counted, as in the 2s bands of N, O and F, is left out, so its count can be short. That limit may run through a band here, so the marks and centres of N 2p and C 2p may depend on it."]}, "run_times": {"this_property": ["Our DFT code, r²SCAN+rVV10 single point with density of states (72 atoms, 36 k-points, 280-point k-mesh for the density of states): 3.9 min on 16 vCPUs (AMD EPYC)."]}}